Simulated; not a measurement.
{"formula": "LiScCoSb", "space_group": "F-43m", "property": "spin–orbit splittings at the band edges", "method": {"name": "r²SCAN with spin–orbit coupling", "program": "dft", "known_error": "In our tests on 11 semiconductors with no atom heavier than tellurium, r²SCAN's split-off energies were typically 5% under the measured ones (in Carrier and Wei, arXiv:cond-mat/0403409), while its gaps are usually too narrow, and its spin splittings have had only one test against measurement (Sakano et al., arXiv:1205.3005)."}, "notes": ["The bands, and so the gap, were made self-consistent with spin–orbit coupling, with no atom moved.", "Coordinates of k are in the reciprocal axes of the conventional cell.", "The remaining notes are on the crystal's structure and ground state.", "r²SCAN puts the magnetic metals Cr, Fe and Co too low in energy beside many of their compounds, so one that has been made can seem unstable, most of all where that element is among its competing phases."], "caution": "The crystal's structure or ground state is in some doubt; see the notes after the results.", "values": {"r²SCAN_gap_without_the_coupling_eV": 1.11, "r²SCAN_gap_with_the_coupling_eV": 1.11, "valence_top_at": "near k = (0.28, 0.28, 0)", "conduction_bottom_at": "near k = (0.39, 0, 0)", "valence_spin_splitting_meV": 5, "conduction_spin_splitting_meV": 0}, "structure": {"cell": {"a": 6.214}, "sites": [["Li", "4a", 0, 0, 0], ["Sc", "4c", 0.25, 0.25, 0.25], ["Co", "4b", 0.5, 0.5, 0.5], ["Sb", "4d", 0.75, 0.75, 0.75]], "relaxed_in": "r²SCAN", "starting_structure": "a calculated one from the Open Quantum Materials Database"}, "ground_state": {"method": "r²SCAN", "program": "dft", "energy_above_hull_meV_per_atom": 145, "magnetic_order": "none"}, "notes_on_the_results": {"notes": ["Without the coupling, neither edge is a threefold level that lies clear of the other bands, so no split-off energy is given.", "Spins at the valence edge: the band's two branches lie 4.5 meV apart. The edge is a valley away from the k-points at which time reversal makes them meet, so it has no linear coefficient. Of such points the band comes nearest to the edge at L, 128 meV lower, near which its branches part by 2αk, with α of 0.07 eV Å across [1 1 1] and next to nothing along it.", "Spins at the conduction edge: the band's two branches lie within 1 meV of each other. The edge is a valley away from the k-points at which time reversal makes them meet, so it has no linear coefficient. Of such points the band comes nearest to the edge at X, 128 meV higher, near which its branches part by 2αk, with α of 0.07 eV Å across [1 0 0] and next to nothing along it.", "The remaining notes are on the crystal's structure and ground state.", "Without spin–orbit coupling, a narrow gap in r²SCAN of a compound of Sb, Te, Hg or Tl can be too wide as well as too narrow."]}, "run_times": {"this_property": ["r²SCAN+SOC single point with band energies (4 atoms, 6×6×6 k-mesh, with a search for the band edges over many further k-points): 6 s on 4 vCPUs (AMD EPYC)."]}}